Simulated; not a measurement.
{"series": "Exchange of H in SiHMe3 with a co-reactant, in the gas", "what_changes": "the co-reactant", "about": "These values are gathered from the members' own records, and the series may have further members that aren't given here. A pair of members is compared in the methods that have both. The methods disagree on it if two put it in opposite orders, each by more than any stated margin, and it's otherwise too close to tell if one is within that margin. Signs are counted likewise. A percentage is null where the mean size is within the margin. Agreement between methods doesn't show that they're right.", "quantities": [{"quantity": "the reaction's enthalpy at 298 K, in kJ/mol", "methods_and_checks": ["Single points, in Gaussian bases, on PBE0-D3(BJ) structures, with shared vibrational and spin–orbit terms. CCSD(T) is in a triple-zeta basis, with MP2's correction to quadruple zeta. A member may never have been made. The check that follows covers only the members that are marked as within it. On 30 measured exchange enthalpies (nearly all the mean, per ligand, of replacing all of a centre's halides, methyls or hydrides with HF or water), ωB97M-V is off by a mean of 5 kJ/mol (11%), and passes the marks that were set beforehand."], "members": [{"member": "HF, which leaves F on the centre and gives H–H", "note": "It's within the check.", "ωB97M-V": -142.0, "PBE0-D3(BJ)": -131.3, "r²SCAN-D4": -147.8, "ωB97M(2)": -139.8, "CCSD(T)": -140.9}, {"member": "NH3, which leaves NH2 on the centre and gives H–H", "note": "It's within the check.", "ωB97M-V": -45.7, "PBE0-D3(BJ)": -39.8, "r²SCAN-D4": -47.1, "ωB97M(2)": -44.3, "CCSD(T)": -46.0}, {"member": "H2O, which leaves OH on the centre and gives H–H", "note": "It's within the check.", "ωB97M-V": -91.5, "PBE0-D3(BJ)": -83.0, "r²SCAN-D4": -95.7, "ωB97M(2)": -90.2, "CCSD(T)": -91.7}], "agreement": {"margin": 4.0, "all methods": {"on_each_member's_sign": {"agree": 3, "disagree": 0}, "on_each_pair's_order": {"agree": 3, "disagree": 0}}, "PBE0-D3(BJ) against ωB97M-V": {"on_each_member's_sign": {"agree": 3, "disagree": 0}, "on_each_pair's_order": {"agree": 3, "disagree": 0}, "mean_difference": 8.37, "mean_absolute_difference_as_percent_of_the_mean_size": 9.0, "mean_absolute_difference_in_changes_between_members_as_percent_of_their_mean_size": 5.0}, "r²SCAN-D4 against ωB97M-V": {"on_each_member's_sign": {"agree": 3, "disagree": 0}, "on_each_pair's_order": {"agree": 3, "disagree": 0}, "mean_difference": -3.8, "mean_absolute_difference_as_percent_of_the_mean_size": 4.1, "mean_absolute_difference_in_changes_between_members_as_percent_of_their_mean_size": 4.6}, "ωB97M(2) against ωB97M-V": {"on_each_member's_sign": {"agree": 3, "disagree": 0}, "on_each_pair's_order": {"agree": 3, "disagree": 0}, "mean_difference": 1.63, "mean_absolute_difference_as_percent_of_the_mean_size": 1.8, "mean_absolute_difference_in_changes_between_members_as_percent_of_their_mean_size": 0.9}, "CCSD(T) against ωB97M-V": {"on_each_member's_sign": {"agree": 3, "disagree": 0}, "on_each_pair's_order": {"agree": 3, "disagree": 0}, "mean_difference": 0.2, "mean_absolute_difference_as_percent_of_the_mean_size": 0.6, "mean_absolute_difference_in_changes_between_members_as_percent_of_their_mean_size": 1.5}}}, {"quantity": "the saddle point's enthalpy over the separate reactants at 298 K, in kJ/mol", "methods_and_checks": ["Single points, in Gaussian bases, on PBE0-D3(BJ) structures, with shared vibrational and spin–orbit terms. CCSD(T) is in a triple-zeta basis, with MP2's correction to quadruple zeta. A member may never have been made. The check that follows covers only the members that are marked as within it. A check on 9 measured activation energies (of β-hydride elimination from alkyls of B, Al and Ga, and of the decay of SiH4, Si2H6 and GeH4) missed its marks, as only 5 gave a saddle in PBE0. With ωB97M-V added for such saddles, 9 of the same cases give one, and ωB97M-V is off by a mean of 10 kJ/mol (6.3%), and most on Si2H6, whose saddle lies under its products. Its changes between like molecules are 83% off, and too few are clear for a verdict. Any complex of the two reactants isn't calculated here. Where a Lewis acid meets a base such as NH3 or H2O, the barrier from their complex can be higher by 100 kJ/mol or more."], "members": [{"member": "HF, which leaves F on the centre and gives H–H", "ωB97M-V": 112.1, "PBE0-D3(BJ)": 109.0, "r²SCAN-D4": 96.1, "ωB97M(2)": 119.6, "CCSD(T)": 126.0}, {"member": "NH3, which leaves NH2 on the centre and gives H–H", "ωB97M-V": 172.9, "PBE0-D3(BJ)": 161.1, "r²SCAN-D4": 160.7, "ωB97M(2)": 180.2, "CCSD(T)": 181.9}, {"member": "H2O, which leaves OH on the centre and gives H–H", "ωB97M-V": 152.8, "PBE0-D3(BJ)": 146.3, "r²SCAN-D4": 139.9, "ωB97M(2)": 160.3, "CCSD(T)": 163.0}], "agreement": {"margin": 4.0, "all methods": {"on_each_member's_sign": {"agree": 3, "disagree": 0}, "on_each_pair's_order": {"agree": 3, "disagree": 0}}, "PBE0-D3(BJ) against ωB97M-V": {"on_each_member's_sign": {"agree": 3, "disagree": 0}, "on_each_pair's_order": {"agree": 3, "disagree": 0}, "mean_difference": -7.13, "mean_absolute_difference_as_percent_of_the_mean_size": 4.9, "mean_absolute_difference_in_changes_between_members_as_percent_of_their_mean_size": 14.3}, "r²SCAN-D4 against ωB97M-V": {"on_each_member's_sign": {"agree": 3, "disagree": 0}, "on_each_pair's_order": {"agree": 3, "disagree": 0}, "mean_difference": -13.7, "mean_absolute_difference_as_percent_of_the_mean_size": 9.4, "mean_absolute_difference_in_changes_between_members_as_percent_of_their_mean_size": 6.2}, "ωB97M(2) against ωB97M-V": {"on_each_member's_sign": {"agree": 3, "disagree": 0}, "on_each_pair's_order": {"agree": 3, "disagree": 0}, "mean_difference": 7.43, "mean_absolute_difference_as_percent_of_the_mean_size": 5.1, "mean_absolute_difference_in_changes_between_members_as_percent_of_their_mean_size": 0.3}, "CCSD(T) against ωB97M-V": {"on_each_member's_sign": {"agree": 3, "disagree": 0}, "on_each_pair's_order": {"agree": 3, "disagree": 0}, "mean_difference": 11.0, "mean_absolute_difference_as_percent_of_the_mean_size": 7.6, "mean_absolute_difference_in_changes_between_members_as_percent_of_their_mean_size": 8.1}}}]}